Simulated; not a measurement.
{"film": "amorphous Ga–Zn oxide (Ga:Zn = 2:1)", "defect": "an oxygen vacancy", "method": "Plane-wave PAW DFT in VASP 6.6.1, with the potentials In_d, Ga_d_GW, Zn, O and H, at 450 eV, in a periodic amorphous cell of about 72 metal atoms, made self-consistent at the one k-point (¼, ¼, ¼). Each run begins with a rough one in PBEsol, which in a charged cell gives a BRMIX warning, as it starts from neutral atoms. Every run is a single point at a structure that r²SCAN relaxed in our DFT code, in a cell that a learned potential had quenched. A defect's structure is a minimum from a search about one site. It needn't be the lowest there, nor its charge the stable one. The cell has one defect for about 100 O, and a uniform background cancels any charge. Its O are matched to the perfect film's by the least movement, which also names any vacant site, and a distance from the defect is from the nearest of that site and its H. r²SCAN and LAK are meta-GGAs, and HSE06 is a screened hybrid. A hyperfine coupling, as ESR or ENDOR sees it, is between the cell's one unpaired electron and a nucleus, with the atoms at rest, scalar relativity and no spin–orbit coupling. It has an isotropic (Fermi contact) part and a dipolar one, and its principal values include both. The core's polarisation is included for O, and left out for the metals. The nuclear g-factors are 5.586 for ¹H, −0.758 for ¹⁷O, 1.231 for ¹¹⁵In, 1.344 for ⁶⁹Ga and 0.350 for ⁶⁷Zn, from PySCF's table. An atom's spin is that within its own sphere, so the atoms' spins add up to less than one, and H's small sphere holds only about 37% of a neutral H atom's. The spread is the share of the atoms over which the spin lies, by the participation ratio of their spins' sizes. The pattern's standard deviation is that in field of all the ESR lines together, resolved splittings included, from the couplings of all the cell's In, Ga and H, taken as those isotopes, over all directions, at a g of 2 and in a much greater field. It isn't one line's width, and where one nucleus gives most of it, ESR may see separate lines. In, Ga and Zn count as bonded to O within 2.65, 2.35 and 2.5 Å, and to H within 2.45, 2.2 and 2.25, and H to O within 1.3.", "film's_making": "The film is modelled by 8 cubic, periodic and stoichiometric cells of 168 atoms, with no surface and no hydrogen of their own. A learned potential cooled each from a melt, at 10 K/ps from 1,900 to 700 K, at no pressure. r²SCAN relaxed the cells to zero pressure, though a cube keeps a shear stress of about 1 GPa, and aged them: it put a vacancy (neutral, and +2) or a proton at each O, or a hydride beside each metal atom, relaxed, undid that and relaxed again, and kept any form that was over 0.04 eV lower with no O–O or metal–metal bond. A wider search can still find lower ones. A sputtered or ALD film isn't made so, and its structure may differ.", "known_errors": "Such a form is almost never the stable one, and many sites have none. Of about 2,100, 99% lay over the mean of the two neighbouring charges in HSE06, and a neutral H atom by 1.7 to 3.2 eV. In eight small radicals in r²SCAN, each element's largest principal values were on average within 3% of those of PySCF with all electrons. In another, whose spin lies in a p orbital of O, r²SCAN's isotropic part there was 50% too large, and HSE06's 4%. At a Zn with spin in its d shell, the core's term that is left out can exceed the isotropic coupling. In six defects' cells in r²SCAN, four k-points moved the largest isotropic coupling by at most 3%, though in three the gap closed, so a larger cell, which wasn't tried, might not hold the electron so. LAK's and HSE06's values are at r²SCAN's structure, and would differ at their own. No second code has repeated a film.", "lab_check": "Against the largest principal values at ten nuclei, of interstitial Zn in ZnSe, H in CaF₂, muonium in MgO and the radicals ZnH, GaO and InO, HSE06's median miss was 5%, with eight within 30%, which passes our bars of 15% and three quarters. r²SCAN's was 5%, and LAK's 6%. But the only Ga and In among them, in GaO and InO, were 46 and 68% too small in HSE06, 30 and 44% in r²SCAN, and 10 and 12% in LAK. We found no measured coupling of a vacancy, or in a film.", "series": "Hyperfine couplings: oxygen vacancies in amorphous Ga–Zn oxide (Ga:Zn = 2:1)", "cell": {"name": "cell 5, site 164", "atoms_with_no_defect": "Ga48 Zn24 O96", "side_Å": 12.79, "film's_density_g/cm³": 5.08}, "charge": "+1", "metals_about_the_vacant_site_in_the_perfect_film": "Ga2Zn", "atoms_within_4_Å_of_the_defect_or_described_below,_by_their_numbers_in_this_cell,_xyz_in_Å": "the vacant site: 0.00 0.00 0.00; Ga 15: -0.62 1.39 -0.70; Ga 21: 1.49 -0.96 0.18; Zn 70: -1.44 -1.44 0.74; O 127: 0.31 -2.30 0.52; O 150: 2.16 0.47 1.05; O 93: -2.50 -0.68 -0.91; O 85: 0.45 2.80 -0.24; O 130: -0.91 1.10 -2.49; O 72: -0.03 -1.68 -2.36; O 136: -2.31 -0.03 1.85; O 125: -2.26 1.97 -0.02; Zn 52: 1.31 2.28 1.46; Ga 46: -1.56 -0.66 -2.53; O 117: 0.26 1.23 2.99; Ga 44: -3.42 0.50 0.33; O 116: 3.05 -1.73 -0.48; Zn 57: 0.04 -3.39 -1.31; Ga 42: -1.61 1.20 3.06; O 110: 3.15 1.55 -1.72; Ga 11: 3.94 0.30 1.72; Ga 43: -0.29 4.47 -0.66", "about_this_form": ["A wider search in r²SCAN has since found a lower form at this site and charge."], "electrons": "one more than O²⁻, OH⁻, H⁻ and H₂ need", "spin's_spread": {"r²SCAN": 0.048, "LAK": 0.048, "HSE06": 0.043}, "atom_with_the_most_spin_in_its_sphere": {"r²SCAN": "Ga 15", "LAK": "Ga 15", "HSE06": "Ga 15"}, "nuclei,_which_are_any_H_and_the_atoms_with_the_most_spin_or_contact_density": [{"nucleus": "⁶⁹Ga of atom 15", "neighbours": "O at 1.82, 1.84 and 1.86 Å; nearest metal Ga at 2.91 Å", "from_the_defect_Å": 1.68, "in_the_perfect_film": "O at 1.81, 1.82, 1.83 and 1.87 Å; nearest metal Zn at 2.93 Å", "moved_from_there_Å": 0.14, "spin_in_s,_p_and_d": {"r²SCAN": "0.077 0.098 0.008", "LAK": "0.078 0.096 0.008", "HSE06": "0.078 0.100 0.010"}, "isotropic_coupling_MHz": {"r²SCAN": 1479, "LAK": 1501, "HSE06": 1472}, "principal_values_MHz": {"r²SCAN": [1415, 1417, 1607], "LAK": [1433, 1435, 1636], "HSE06": [1406, 1408, 1603]}}, {"nucleus": "⁶⁹Ga of atom 21", "neighbours": "O at 1.80, 1.82 and 1.86 Å; nearest metal Zn at 2.97 Å", "from_the_defect_Å": 1.78, "in_the_perfect_film": "O at 1.84, 1.86, 1.86 and 1.88 Å; nearest metal Zn at 2.84 Å", "moved_from_there_Å": 0.23, "spin_in_s,_p_and_d": {"r²SCAN": "0.022 0.032 0.013", "LAK": "0.019 0.029 0.013", "HSE06": "0.021 0.033 0.014"}, "isotropic_coupling_MHz": {"r²SCAN": 414, "LAK": 373, "HSE06": 379}, "principal_values_MHz": {"r²SCAN": [387, 392, 464], "LAK": [344, 348, 426], "HSE06": [352, 356, 430]}}, {"nucleus": "¹⁷O of atom 127", "neighbours_(and_how_many_O_each_metal_has)": "Ga at 1.82 Å (3 O), Zn at 1.96 Å (4 O), Zn at 2.15 Å (4 O), Zn at 2.26 Å (4 O)", "from_the_defect_Å": 2.37, "in_the_perfect_film": "Ga at 1.86 Å (4 O), Zn at 2.03 Å (4 O), Zn at 2.05 Å (4 O), Zn at 2.11 Å (5 O)", "moved_from_there_Å": 0.28, "spin_in_s,_p_and_d": {"r²SCAN": "0.004 0.052 0.000", "LAK": "0.004 0.055 0.000", "HSE06": "0.005 0.050 0.000"}, "isotropic_coupling_MHz": {"r²SCAN": -38.2, "LAK": -39.1, "HSE06": -38.0}, "principal_values_MHz": {"r²SCAN": [-27.4, -27.7, -59.5], "LAK": [-28.7, -28.9, -59.6], "HSE06": [-27.3, -27.7, -58.8]}}, {"nucleus": "¹⁷O of atom 130", "neighbours_(and_how_many_O_each_metal_has)": "Ga at 1.84 Å (3 O), Ga at 1.87 Å (4 O), Zn at 1.91 Å (4 O)", "from_the_defect_Å": 2.87, "in_the_perfect_film": "Ga at 1.83 Å (4 O), Ga at 1.86 Å (4 O), Zn at 1.89 Å (4 O)", "moved_from_there_Å": 0.12, "spin_in_s,_p_and_d": {"r²SCAN": "0.004 0.046 0.000", "LAK": "0.004 0.049 0.000", "HSE06": "0.004 0.045 0.000"}, "isotropic_coupling_MHz": {"r²SCAN": -34.1, "LAK": -36.0, "HSE06": -33.0}, "principal_values_MHz": {"r²SCAN": [-24.2, -24.5, -53.5], "LAK": [-26.3, -26.4, -55.2], "HSE06": [-23.2, -23.6, -52.1]}}, {"nucleus": "⁶⁹Ga of atom 11", "neighbours": "O at 1.91, 1.91, 1.95, 2.00 and 2.08 Å; nearest metal Zn at 2.89 Å", "from_the_defect_Å": 4.31, "in_the_perfect_film": "O at 1.84, 1.89, 1.90, 1.97 and 2.24 Å; nearest metal Ga at 2.89 Å", "moved_from_there_Å": 0.18, "spin_in_s,_p_and_d": {"r²SCAN": "0.005 0.005 0.001", "LAK": "0.005 0.005 0.001", "HSE06": "0.005 0.004 0.001"}, "isotropic_coupling_MHz": {"r²SCAN": 100, "LAK": 94, "HSE06": 90}, "principal_values_MHz": {"r²SCAN": [96, 96, 107], "LAK": [90, 90, 101], "HSE06": [87, 87, 96]}}, {"nucleus": "⁶⁹Ga of atom 43", "neighbours": "O at 1.83, 1.85, 1.87 and 1.88 Å; nearest metal Ga at 3.03 Å", "from_the_defect_Å": 4.53, "in_the_perfect_film": "O at 1.83, 1.85, 1.86 and 1.88 Å; nearest metal Zn at 3.00 Å", "moved_from_there_Å": 0.06, "spin_in_s,_p_and_d": {"r²SCAN": "0.003 0.003 0.001", "LAK": "0.003 0.003 0.001", "HSE06": "0.003 0.003 0.001"}, "isotropic_coupling_MHz": {"r²SCAN": 59.0, "LAK": 54.2, "HSE06": 52.2}, "principal_values_MHz": {"r²SCAN": [56.2, 56.6, 64.1], "LAK": [51.3, 51.6, 59.6], "HSE06": [49.6, 49.9, 57.3]}}], "ESR_pattern's_standard_deviation_mT": {"whole": {"r²SCAN": 61.7, "LAK": 62.1, "HSE06": 61.0}, "without_the_nucleus_that_adds_most": {"r²SCAN": 17.3, "LAK": 15.6, "HSE06": 15.8}}, "run_times": ["r²SCAN single point with spin, and hyperfine couplings, in VASP (167 atoms): 1,283 s on 16 vCPUs (AMD EPYC).", "LAK single point with spin, and hyperfine couplings, in VASP (167 atoms): 2,049 s on 16 vCPUs (Intel Xeon).", "HSE06 single point with spin, and hyperfine couplings, in VASP (167 atoms): 5,697 s on 32 vCPUs (AMD EPYC)."]}